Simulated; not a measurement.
{"formula": "BaPt2GeSi", "space_group": "P4/nmm", "property": "orbital make-up of the electronic states", "method": {"name": "r²SCAN, with Löwdin's projections of the states", "program": "our DFT code", "known_error": "In our tests on 61 crystals, our DFT code and VASP agreed within 0.05 eV on a centre and 1 point on a share nine times in ten, but another choice of orbitals often changes a share by 10 to 60% of itself, and typically moves a centre by 0.1 eV, or by 0.3 for an early metal's d and 0.7 for a metal's p."}, "notes": ["Our DFT code projects the states on free atoms' orbitals, made orthogonal by Löwdin's method, and our own script averages over energy, so counts and shares are approximate.", "A shell's centre is the mean energy of the middle 80% of its filled states, over all its element's atoms, and its marks are the means around their 10% and 90% points. Its count includes its share of the bonds, so a formally empty shell has one too.", "Energies are from the Fermi level, and states are counted down to −12 eV, or −17 for Ba 5p, Ge 4s, Ge 4p and Si 3p. A shell may have gaps between its marks, so its centre is a mean and needn't be a level. Weight in a distant band can pull a mark far out, and the centre too.", "Densities of states are of both spins, and are converged to about 5%, except beside narrow peaks and in dips. Those at the Fermi level are averaged over about 0.1 eV, so beside a steep edge they take in its tail.", "The rest of the states lies in shells that aren't named, such as most elements' outer s, or in no orbital, as between the atoms. Most metals' empty p shells aren't projected on, so their neighbours' counts and shares take in part of that weight.", "The empty d shell of Ba is projected on for the shares, and not for the counts.", "The d shell of Ba is wide enough to take in part of the neighbours' states, so its weight at the Fermi level can be too high.", "These states are calculated without spin–orbit coupling, which would split Ba 5p and Pt 5d."], "values": {"filled_shells": {"Ba 5p": {"electrons_per_atom": 6.0, "centre_eV": -13.02, "lower_mark_eV": -13.3, "upper_mark_eV": -10.6}, "Pt 5d": {"electrons_per_atom": 9.0, "centre_eV": -3.67, "lower_mark_eV": -5.5, "upper_mark_eV": -1.8}, "Ge 4s": {"electrons_per_atom": 1.6, "centre_eV": -8.38, "lower_mark_eV": -11.0, "upper_mark_eV": -2.1}, "Ge 4p": {"electrons_per_atom": 2.9, "centre_eV": -3.24, "lower_mark_eV": -7.8, "upper_mark_eV": -0.4}, "Si 3p": {"electrons_per_atom": 3.0, "centre_eV": -3.81, "lower_mark_eV": -6.6, "upper_mark_eV": -0.5}}, "states_at_the_fermi_level_per_eV_per_atom": 0.48, "mean_states_per_eV_per_atom_in_ranges_from_the_fermi_level": {"−1.5 to 0 eV": 0.51, "−0.3 to 0 eV": 0.54, "0 to 0.3 eV": 0.45, "0 to 1.5 eV": 0.42}, "shares_at_the_fermi_level_percent": {"Pt 5d": 25, "Si 3p": 23, "Ba 5d": 20, "Ge 4p": 19, "Ge 4s": 2, "the rest": 11}, "states_at_the_fermi_level_per_eV_per_atom_of_its_element": {"Ba 5d": 0.47, "Pt 5d": 0.3, "Ge 4s": 0.048, "Ge 4p": 0.46, "Si 3p": 0.54}}, "structure": {"origin_choice": 2, "cell": {"a": 4.487, "c": 10.011}, "sites": [["Ba", "2c", 0.25, 0.25, 0.2534], ["Pt", "2a", 0.75, 0.25, 0], ["Pt", "2c", 0.25, 0.25, 0.6327], ["Ge", "2b", 0.75, 0.25, 0.5], ["Si", "2c", 0.25, 0.25, 0.8848]], "relaxed_in": "r²SCAN", "starting_structure": "a calculated one from the Open Quantum Materials Database"}, "ground_state": {"method": "r²SCAN", "program": "our DFT code", "energy_above_hull_meV_per_atom": 102, "magnetic_order": "none"}, "notes_on_the_results": {"notes": ["Within 1.5 eV of the Fermi level the density of states, per eV and atom and averaged over about 0.1 eV, is highest (0.61) at −0.90 eV. It stays above half of that from −1.83 to +1.43 eV, which reaches beyond those 1.5 eV. Within 1.5 eV of the Fermi level it is lowest (0.28) at the upper end of that range."]}, "run_times": {"this_property": ["Our DFT code, r²SCAN single point with density of states, 2 runs (10 atoms, 256 k-points, 1,575-point k-mesh for the density of states): 15 to 16 s each on 16 vCPUs (AMD EPYC).", "Of these, the runs added for the analysis of the shells (methods run: r²SCAN) used 4.0 vCPU-minutes.", "Of these, the runs added for the analysis of the Fermi level (methods run: r²SCAN) used 4.3 vCPU-minutes.", "A calculation may also rest on runs that weren't added for it."]}}